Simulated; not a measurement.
{"formula": "SiSe2", "space_group": "P2_1/c", "property": "point defect", "of": {"defect": "Si on Se's site", "site": ["Se", "4e", 0.1617, 0.0274, 0.2011]}, "method": {"name": "HSE06 supercell at one k-point, with the atoms held where r²SCAN+rVV10 left them after a search in PBEsol, and corrected for its size", "program": "VASP 6.6.1, with our DFT code for the band gap and the permittivities, and pydefect 0.10.1 for the correction"}, "notes": ["VASP then ran HSE06 on six of the defect's structures and on the perfect cell, with the atoms held. Those are the states that were stable in r²SCAN or might become so, and the hybrid hasn't tested any other charge. The valence-band top is the perfect cell's highest level, moved by r²SCAN's step from its k-point to the true top, and the gap of 3.1 eV is HSE06's by our DFT code.", "The remaining notes are on the crystal's structure and ground state.", "A crystal with this formula and space group has been made, but this one began from another, predicted structure, and needn't have the same arrangement of atoms.", "The gap in r²SCAN+rVV10 is typically 20 to 30% too narrow, by our tests."], "caution": "Some of these results are doubtful; see the notes after them.", "structure": {"cell": {"a": 6.877, "b": 16.45, "c": 11.982, "beta": 90.69}, "sites": [["Si", "4e", 0.1616, 0.1543, 0.2789], ["Si", "4e", 0.1658, 0.5034, 0.2927], ["Si", "4e", 0.3355, 0.1507, 0.7227], ["Si", "4e", 0.336, 0.693, 0.2247], ["Se", "4e", 0.0888, 0.6707, 0.0996], ["Se", "4e", 0.1617, 0.0274, 0.2011], ["Se", "4e", 0.161, 0.2467, 0.1384], ["Se", "4e", 0.2236, 0.1119, 0.8938], ["Se", "4e", 0.281, 0.0347, 0.6219], ["Se", "4e", 0.3324, 0.6092, 0.3757], ["Se", "4e", 0.3379, 0.676, 0.7879], ["Se", "4e", 0.4177, 0.171, 0.3986]], "relaxed_in": "r²SCAN+rVV10", "starting_structure": "a guess, made by putting other elements into another crystal's structure, and relaxing or resizing it with learned potentials"}, "values": {"host_band_gap_eV": 3.09, "stable_charges": [2, 1, 0, -1, -2], "transition_levels": [{"charges": "+2/+1", "above_valence_band_eV": 0.02, "below_conduction_band_eV": 3.07}, {"charges": "+1/0", "above_valence_band_eV": 0.5, "below_conduction_band_eV": 2.59}, {"charges": "0/-1", "above_valence_band_eV": 2.27, "below_conduction_band_eV": 0.82}, {"charges": "-1/-2", "above_valence_band_eV": 2.62, "below_conduction_band_eV": 0.46}]}, "ground_state": {"method": "r²SCAN+rVV10", "program": "our DFT code", "energy_above_hull_meV_per_atom": 0, "magnetic_order": "none"}, "notes_on_the_results": {"notes": ["Charges from +2 to −2 were calculated, in a supercell of 96 atoms whose images lie 13.7 Å apart. There, at one mean-value k-point, away from Γ, VASP relaxed 18 defect structures with PBEsol, and then, with r²SCAN+rVV10, the best at each charge that the defect held. A relaxation stops, often at its first step in the second functional, once it is predicted to gain under 4 meV more in the first or 8 meV in the second, and that gain is counted. One that runs out of steps may have up to 50 meV left. The size correction (after Kumagai and Oba) uses a static permittivity of 4.4 to 8.0 by axis. Of three sites it is on the one that is lowest at a charge of −2, by 0.19 and 0.77 eV in PBEsol. Its other charges were started only there, and on another site its levels may differ. Of the eight sites that Se has, only three were calculated.", "As the Fermi level rises through the gap, the defect's charge goes from +2 to +1, then 0, then −1, then −2. (+2/+1) lies 0.02 eV above the valence-band top and 3.07 eV below the conduction-band bottom. (+1/0) lies 0.50 eV above the valence-band top and 2.59 eV below the conduction-band bottom. (0/−1) lies 2.27 eV above the valence-band top and 0.82 eV below the conduction-band bottom. (−1/−2) lies 2.62 eV above the valence-band top and 0.46 eV below the conduction-band bottom.", "Counting from the valence-band top, the study from r²SCAN+rVV10's energies, in the same gap, has (+1/0) at 0.51 eV; (0/−1) at 2.06 eV; (−1/−2) at 2.65 eV.", "At a charge of −2, it has 2 Si at 2.35 to 2.38 Å and 1 Se at 2.44 Å, where Se had 2 Si at 2.29 Å, and lies 0.5 Å off the site, and one Se atom has moved 1.3 Å towards the defect's site. At a charge of −1, with one unpaired electron and 62% of the atoms' spin on one Si, it has 2 Si at 2.33 Å, where Se had 2 Si at 2.29 Å, and lies 0.5 Å off the site. At a charge of 0, it has 2 Si at 2.27 to 2.35 Å and 1 Se at 2.57 Å, where Se had 2 Si at 2.29 Å, and lies 1.0 Å off the site. At a charge of +1, with one unpaired electron and 46% of the atoms' spin on one Si, it has 2 Si at 2.30 to 2.36 Å and 1 Se at 2.52 Å, where Se had 2 Si at 2.29 Å, and lies 1.0 Å off the site. At a charge of +2, it has 3 Se at 2.47 to 2.79 Å, where Se had 2 Si at 2.29 Å (of which 2 Si are now 3.51 to 4.39 Å away), and lies 2.2 Å off the site, and one Se atom has moved 1.0 Å towards the defect's site.", "That near the valence-band top, and at so high a charge, (+2/+1) may not lie in the gap at all, given the error of the correction for the cell's size.", "At a charge of +2 it has moved so far that it is really an interstitial beside a vacancy. Only the nearest neighbours are listed, so longer bonds may be left out.", "HSE06 often makes so wide a gap too narrow, by a few tenths of an eV or, in the widest, by over 2 eV, so levels may lie further from one edge or both than is given, and one just inside the true gap may be missed."], "on_the_method": {"known_error": "This sort of defect wasn't checked systematically, but donors' levels deeper than 0.1 eV were 0.3 eV from measured ones on average, and anion vacancies' 0.5 eV."}}, "run_times": {"this_property": ["Our DFT code, r²SCAN single point, 2 runs (48 atoms): 16 s (8 k-points) and 29 s (36 k-points) on 16 vCPUs (AMD EPYC).", "Our DFT code, r²SCAN single point with band energies, 3 runs (48 atoms): from 18 s (20 k-points, bands at 4 k-points) to 36 s (8 k-points, bands at 28 k-points) on 16 vCPUs (AMD EPYC), summing to 75 s.", "Our DFT code, HSE06 single point with band energies (48 atoms, 4 k-points, bands at 1 k-point): 6.7 min on 32 vCPUs (Intel Xeon).", "Our DFT code, r²SCAN DFPT Γ-point phonons, permittivity and Born charges with their ground state (48 atoms, 12 k-points, 24-point k-mesh for the density and further k-points of its own for the field's response): 7.5 min on 16 vCPUs (AMD EPYC).", "pydefect, finite-size charge corrections, 26 runs: 2 to 4 s each on 4 vCPUs, summing to 59 s.", "Its runs, timed or not, include those on the perfect crystal, and the semilocal search for the defect's structures."]}}